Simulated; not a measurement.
{"formula": "Bi2MoO6", "space_group": "Pca2_1", "property": "surface energy and band edges", "of": {"face": "(1 0 0)", "termination": "O, with half a plane of O at 0.64 Å, Mo at 1.13 Å, 2 Bi at 1.23 Å, half a plane of O at 1.49 Å and 3 O at 2.37 Å beneath it as cut"}, "method": {"name": "r²SCAN on a slab, with HSE06 for the band edges that are marked so", "program": "dft", "known_error": "In our tests on ten faces, ionisation energies were on average 0.4 eV off in HSE06 and 0.8 in r²SCAN, and up to 1.1 and 1.7 too low (MgO), and seven faces' affinities 0.3 and 0.4 eV off on average, and up to 0.9 and 1.2; the surface energy is untested."}, "notes": ["The cut isn't flat, but goes round some atoms.", "The cut breaks 13.2 Bi–O (2.24 to 2.59 Å) and 4.4 Mo–O (2.29 Å) bonds per nm², besides 2.2 Bi–O (2.91 Å) contacts, for the two new faces together.", "The slab is bare and stoichiometric. A learned potential (PET-OMat) chose its cut and starting positions, from which r²SCAN relaxed it, with its middle held. A reconstruction may have been missed."], "caution": "Some of these results are doubtful; see the notes after them.", "values": {"surface_energy_J_per_m2": 0.58, "ionisation_energy_eV": 6.27, "electron_affinity_eV": 3.88, "ionisation_energy_hse06_eV": 6.81, "electron_affinity_hse06_eV": 3.6, "gap_at_face_eV": 2.39, "tensile_surface_stress_averaged_over_directions_N_per_m": -0.2, "outer_atoms_move_out_from_slab_middle_A": {"O": -0.3}}, "structure": {"cell": {"a": 5.54, "b": 16.318, "c": 5.551}, "sites": [["Bi", "4a", 0.0256, 0.0772, 0.0126], ["Bi", "4a", 0.0234, 0.5771, 0.5], ["Mo", "4a", 0.0073, 0.7496, 0.9806], ["O", "4a", 0.0723, 0.6431, 0.8836], ["O", "4a", 0.0816, 0.1445, 0.4004], ["O", "4a", 0.1973, 0.272, 0.7145], ["O", "4a", 0.2228, 0.7713, 0.6375], ["O", "4a", 0.2352, -0.0003, 0.7257], ["O", "4a", 0.2356, 0.4997, 0.211]], "relaxed_in": "r²SCAN", "starting_structure": "a measured one from the Crystallography Open Database", "slab": {"atoms": 108, "thickness_A": 16.6, "surface_cell": {"a": 5.55, "b": 16.32, "gamma": 90.0}}}, "ground_state": {"method": "r²SCAN", "program": "dft", "energy_above_hull_meV_per_atom": 0, "magnetic_order": "none"}, "notes_on_the_results": {"notes": ["The surface energy isn't converged with thickness: a thinner slab gives 0.64 J/m².", "The values leave out spin–orbit coupling, which takes the crystal's gap from 2.39 to 2.39 eV, and can move both band edges.", "Another cut of this face gives 0.7 J/m².", "The remaining notes are on the crystal's structure and ground state.", "Only estimates put some other structures of this formula higher, so one may still be lower. They rest partly on a stored DFT result in the DFT code's r²SCAN+rVV10, shifted by a fit to the scale of the DFT code's r²SCAN, and partly on a structure that a learned potential relaxed, and DFT didn't.", "Without spin–orbit coupling, a wide gap in r²SCAN of an oxide of Bi is typically within about 10% of the measured edge of absorption."]}, "run_times": {"this_property": ["The learned potential PET-OMat, first guess at the structure, which DFT may not use (36 atoms): 16 s on 4 vCPUs (AMD EPYC).", "The learned potential PET-OMat, screening and relaxations of candidate slabs, 6 runs: from 2.6 min (at most 128 atoms, 1 face) to 15 min (at most 128 atoms, 12 faces) on 16 vCPUs (AMD EPYC), summing to 35 min.", "r²SCAN relaxation in a fixed cell, 6 runs (3 k-points, cell with vacuum): from 46 s (72 atoms, 9 steps) to 1.8 min (108 atoms, 9 steps) on 16 vCPUs, summing to 7.7 min.", "r²SCAN single point, 15 runs: from 22 s (72 atoms, 3 k-points, cell with vacuum) to 16 min (180 atoms, 28 k-points, cell with vacuum) on 16 vCPUs, summing to 42 min.", "r²SCAN single point, 4 runs (36 atoms): from 40 s (40 k-points) to 1.7 min (42 k-points) on 4 vCPUs, summing to 5.2 min.", "r²SCAN single point with band energies, 3 runs (108 atoms, 8 k-points, cell with vacuum): from 3.1 min (bands at 22 k-points) to 3.2 min (bands at 18 k-points) on 16 vCPUs (AMD EPYC), summing to 9.5 min.", "r²SCAN single point with band energies (36 atoms, 18 k-points, bands at 1 k-point): 19 s on 4 vCPUs (AMD EPYC).", "HSE06 single point with band energies (36 atoms, 18 k-points, bands at 2 k-points): 87 s on 16 vCPUs (AMD EPYC).", "HSE06 single point (72 atoms, 3 k-points, cell with vacuum): 10 min on 32 vCPUs (AMD EPYC).", "HSE06 single point, 2 runs (72 atoms, 3 k-points, cell with vacuum): 25 to 29 min each on 16 vCPUs (AMD EPYC).", "Together these used 46 vCPU-hours.", "These runs were for 5 cuts of its faces together."]}}